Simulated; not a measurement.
{"formula": "Gd4OsBr4", "space_group": "C2/c", "property": "refractive index and optical absorption", "method": {"name": "r²SCAN+rVV10 by independent particles, moved to HSE06's gap, without excitons, local fields, phonons or spin–orbit coupling", "program": "dft", "known_error": "In our test on pyrite, in which so large a shift was set by d levels, this method put the edge of absorption over 1 eV too high."}, "notes": ["The onsets share the error of HSE06's gap. In our tests on 13 compounds of Ru, Rh or Os without moments, to which it gave under 2.3 eV, HSE06's gap was always wider than the measured one, by 0.35 eV on average.", "Coordinates of k are in the reciprocal axes of the conventional cell.", "The remaining notes are on the crystal's structure and ground state.", "r²SCAN+rVV10 can choose the wrong magnetic order, or give one to a crystal that really has none."], "caution": "Some of these results are doubtful; see the notes after them.", "structure": {"cell": {"a": 12.713, "b": 12.593, "c": 6.531, "beta": 91}, "sites": [["Gd", "8f", 0.0779, 0.1757, 0.4917], ["Gd", "8f", 0.1741, 0.078, 0.008], ["Os", "4e", 0, 0.9962, 0.25], ["Br", "8f", 0.1153, 0.3033, 0.0801], ["Br", "8f", 0.1965, 0.3893, 0.5828]], "relaxed_in": "r²SCAN+rVV10", "starting_structure": "a guess, made by putting other elements into another crystal's structure, and relaxing or resizing it with learned potentials"}, "values": {"refractive_index_at_long_wavelengths": 3.03, "electronic_permittivity": 9.21, "refractive_index_at_589_nm": 3.1, "refractive_index_at_589_nm_by_polarisation": {"at 39° from a": 2.99, "along b": 3.11, "at 40° from c": 3.23}, "birefringence_at_long_wavelengths": 0.24, "birefringence_at_589_nm": 0.239, "abbe_number": null, "onset_of_direct_absorption_at_1_per_μm_eV": 1.0, "onset_above_band_gap_eV": 0.18, "onset_of_direct_absorption_at_10_per_μm_eV": 1.64, "direct_absorption_at_589_nm_per_μm": 23, "efficiency_of_an_ideal_solar_cell_0.5_μm_thick_by_direct_absorption_percent": 22.9}, "ground_state": {"method": "r²SCAN+rVV10", "program": "dft", "energy_above_hull_meV_per_atom": 0, "magnetic_order": "antiferromagnetic"}, "notes_on_the_results": {"notes": ["The shift to HSE06's gap, of 0.42 eV, is probably set by d or f levels. It would then be false for the other transitions, and this spectrum far from the real one.", "Every transition is moved up by 0.42 eV, which makes the least direct gap 0.82 eV, as in HSE06. That is also its band gap.", "The transition across r²SCAN+rVV10's least direct gap, at the zone-boundary point k = (0.5, 0.5, 0), is forbidden or nearly so: its Kane energy 2|p|²/m is under 0.01 eV. The first transition at that point whose mean Kane energy is 1 eV or more lies 1.93 eV higher.", "Some polarisation reaches 1 per μm at 0.99 eV, and at 1.22 eV all of them do, a spread of 0.23 eV. The first polarisation lies along b and the last at 6° from a, 90° apart. In between, the strongest absorption falls back to 1.5 per μm, at 1.14 eV.", "Up to 8 eV, the mean ε₂, smoothed by 0.1 eV, has peaks of 7.2 at 2.0 eV and 8.3 at 3.7 eV.", "Light of 589 nm lies above the direct gap, so the index there is the real part of a complex one, which we haven't tested and which can change fast with the wavelength. The mean index doesn't rise from 656 nm to 486, where it is 3.41 and 2.77, so it has no Abbe number.", "Sunlight (AM1.5G) offers 53.5 mA/cm² above the band gap of 0.82 eV, of which a film 500 nm thick on a mirror, with no reflection at its front, absorbs 47.1. With only the radiative loss of a perfect absorber with that gap, a film's efficiency would be 22.9%. That is as uncertain as the absorption near the edge.", "The shift exceeds the gap that it corrects, so the strength of the absorption near the edge is uncertain. Where that absorption is strong, the index is uncertain too, even at long wavelengths. In a magnet one shift for all transitions is crude, and those within an ion's own shell, which colour many such crystals, are missing. If p, d or f levels of Os form a band edge, spin–orbit coupling mixes them, which can brighten a weak or forbidden transition, though not one that parity forbids, and can shrink the spread between polarisations. r²SCAN+rVV10 misplaces the f levels of Gd, so the transitions from or to them are unreliable.", "The remaining notes are on the crystal's structure and ground state.", "In r²SCAN+rVV10, a gap as narrow as this crystal's is often half the real one, or less."]}, "run_times": {"this_property": ["HSE06 single point with band energies (18 atoms, 16 k-points, bands at 2 k-points, spin-polarised): 1.8 min on 16 vCPUs (Intel Xeon).", "HSE06 single point with band energies (18 atoms, 16 k-points, bands at 2 k-points, spin-polarised): 2.8 min on 32 vCPUs (Intel Xeon).", "PBEsol+U single point, 2 runs (18 atoms, 9 k-points, spin-polarised): 20 to 34 s each on 4 vCPUs.", "PBEsol+U search for the lowest filling of the orbitals (18 atoms, 9 k-points, spin-polarised, light settings): 27 s on 4 vCPUs (AMD EPYC).", "r²SCAN+rVV10 single point with independent-particle optics (18 atoms, 72 k-points, 36-point k-mesh for the optics, 314 bands, k·p interpolation between the k-points, spin-polarised): 3.8 min on 16 vCPUs (Intel Xeon).", "r²SCAN+rVV10 single point with independent-particle optics (18 atoms, 72 k-points, 1 k-point for the optics, 130 empty bands, spin-polarised): 4.0 min on 16 vCPUs (Intel Xeon).", "Together these used 4.1 vCPU-hours."]}}